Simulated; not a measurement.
{"formula": "MgCrTiS4", "space_group": "Imma", "property": "relaxed structure and formation energy", "method": {"name": "r²SCAN", "program": "dft", "known_error": "On magnetic metals in our tests, it missed measured formation enthalpies by 0.08 eV per atom and volumes by 2% on average. Its competing phases and elements may have used one too. Put on one zero, their energies agreed within 0.13 meV per atom in nine of ten, but about one magnetic run in fifty ended in another state."}, "notes": ["A learned potential took the relaxation's first steps, and DFT finished it. No distortion of lower symmetry was looked for, except any that an order of spins or orbitals brings, so the crystal may be unstable against one.", "The hull is built from a list of measured and predicted phases of these elements, in the same method. Most of those were relaxed by a learned potential and then loosely by DFT, which in a few left the potential's cell as it was.", "In our tests the cohesive energies of 22 transition metals missed by 0.4 eV per atom on average, and a compound carries its elements' errors in proportion.", "The states at the Fermi level are averaged over about 0.1 eV.", "A label such as S1 counts that element's sites, in the structure's order.", "Our list of phases has no other structure of this formula, so none was compared.", "The relaxed crystal is itself among the listed phases, one from the Materials Project.", "Without a U, r²SCAN can turn an insulating sulfide or selenide with moments into a metal, as r²SCAN did GaV₄S₈ in our tests, though most such metals had no gap in HSE06 either.", "r²SCAN can give a metal moments that are too large, or that the real one lacks, and can choose the wrong order."], "structure": {"cell": {"a": 7.221, "b": 7.317, "c": 10.313}, "sites": [["Mg", "4e", 0, 0.25, 0.6261], ["Cr", "4a", 0, 0, 0], ["Ti", "4c", 0.25, 0.25, 0.25], ["S", "8h", 0, 0.0175, 0.2363], ["S", "8i", 0.2245, 0.25, 0.0089]], "relaxed_in": "r²SCAN", "before_relaxation": {"source": "a calculated one from the Materials Project", "space_group": "Imma", "cell": {"a": 7.196, "b": 7.387, "c": 10.339}, "sites": [["Mg", "4e", 0, 0.25, 0.6257], ["Cr", "4a", 0, 0, 0], ["Ti", "4c", 0.25, 0.25, 0.25], ["S", "8h", 0, 0.019, 0.2365], ["S", "8i", 0.2234, 0.25, 0.0108]]}}, "values": {"formation_energy_eV_per_atom": -1.401, "energy_above_hull_meV_per_atom": 48, "cohesive_energy_eV_per_atom": 4.5, "band_gap_eV": 0.0, "states_at_fermi_level_per_eV_per_atom": 0.18, "unenhanced_sommerfeld_coefficient_mJ_per_K2_per_mol_of_atoms": 0.43, "density_g_per_cm3": 3.08, "volume_Å3_per_atom": 19.46, "magnetic_order": "ferromagnetic", "kind_of_order_is_decided_in_this_method": true, "net_moment_μB_per_formula_unit": 4.0, "dimensions_of_bonding": 3, "is_polar": false, "nearest_neighbours_Å": {"Mg–S": 2.42, "Cr–S": 2.44, "Ti–S": 2.48}, "neighbours": {"Mg": "4 S (2 at 2.42 and 2 at 2.43 Å) [MgS₄ tetrahedron]", "Cr": "6 S (2 at 2.44 and 4 at 2.45 Å) [CrS₆ octahedron, angles 83 to 97°]", "Ti": "6 S (4 at 2.48 and 2 at 2.49 Å) [TiS₆ octahedron, angles 84 to 96°]", "S1": "1 Mg at 2.42 Å, 1 Cr at 2.44 Å and 2 Ti at 2.48 Å", "S2": "1 Mg at 2.43 Å, 2 Cr at 2.45 Å and 1 Ti at 2.49 Å"}, "shortest_distances_of_other_pairs_Å": {"Ti–Ti": 3.61, "Cr–Ti": 3.64, "Cr–Cr": 3.66}, "lowest_mixture_of_other_formulas": [{"formula": "MgCr2S4", "space_group": "Fd-3m", "share_of_atoms": 0.5, "formation_energy_eV_per_atom": -1.248, "structure_is_from": "the Materials Project"}, {"formula": "Ti2S3", "space_group": "Cc", "share_of_atoms": 0.357, "formation_energy_eV_per_atom": -1.641, "structure_is_by_analogy": true}, {"formula": "MgS", "space_group": "Fm-3m", "share_of_atoms": 0.143, "formation_energy_eV_per_atom": -1.677, "structure_is_from": "the Materials Project"}], "energy_above_that_mixture_meV_per_atom": 48}, "notes_on_the_results": {"notes": ["Through its 4 S, Mg shares corners with 6 Cr and 6 Ti. Through its 6 S, Cr shares edges with 2 Cr and 4 Ti, and corners with 6 Mg. Through its 6 S, Ti shares edges with 4 Cr and 2 Ti, and corners with 6 Mg.", "The formation energy is relative to hcp Mg, antiferromagnetic bcc Cr, ω-Ti (lower in r²SCAN than its usual form) and orthorhombic S₈.", "It has no gap, as the valence and conduction bands overlap, by at least 0.23 eV."]}, "run_times": {"relaxation_and_ground_state": ["The learned potential PET-OMat, first guess at the structure, which DFT may not use (14 atoms): 16 s on 4 vCPUs (AMD EPYC).", "r²SCAN single point, 11 runs: from 14 s (14 atoms, 48 k-points, spin-polarised) to 2.4 min (28 atoms, 108 k-points, spin-polarised, light settings) on 4 vCPUs, summing to 9.8 min.", "r²SCAN single point, 14 runs (spin-polarised): from 12 s (14 atoms, 192 k-points, light settings) to 4.6 min (56 atoms, 96 k-points) on 16 vCPUs, summing to 20 min.", "r²SCAN single point, 2 runs (spin-polarised, light settings): 5 s (56 atoms, 48 k-points) and 5 s (28 atoms, 96 k-points) on one H100 GPU.", "r²SCAN relaxation, 4 runs (spin-polarised): from 13 s (14 atoms, 144 k-points, 5 steps) to 1.9 min (56 atoms, 36 k-points, 4 steps) on 16 vCPUs (AMD EPYC), summing to 5.2 min.", "r²SCAN relaxation (28 atoms, 72 k-points, spin-polarised, 4 steps): 5 s on one H100 GPU.", "r²SCAN single point with band energies, 3 runs (14 atoms, 384 k-points, spin-polarised): from 22 s (bands at 11 k-points) to 47 s (bands at 153 k-points) on 16 vCPUs, summing to 94 s.", "Together these used 7.7 vCPU-hours and 16 s of an H100."]}}